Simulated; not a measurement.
{"formula": "RbCeSe4", "space_group": "P4/nbm", "property": "effective masses", "method": {"name": "r²SCAN+rVV10 without spin–orbit coupling or phonons, as the bare bands' conductivity masses, averaged over each edge's carriers at 300 K", "program": "The DFT code and BoltzTraP2 26.3.1", "known_error": "We have no test on magnets or on bands as narrow as its holes', whose masses depend strongly on the functional, and whose real carriers often hop as small polarons."}, "notes": ["A carrier's mass is the harmonic mean over directions.", "The distance to the next band is the least at one k-point, among the states within 0.1 eV of the edge.", "A density-of-states mass is that of one band with both spins which would hold as many carriers.", "The moments are held in their order, which a real crystal may have lost at 300 K. Another order, even of nearly the same energy, can halve or double a heavy mass.", "Values are capped at 50 mₑ. A heavier mass is only rough, and the interpolation's noise can make it far too light.", "Coordinates of k are in the reciprocal axes of the conventional cell.", "The remaining notes are on the crystal's structure and ground state.", "r²SCAN leaves the 4f electron of trivalent Ce at the Fermi level, which can make an insulator a metal. A partly filled 4f shell has several states in r²SCAN, and a calculation can end in one that is up to 0.1 eV per atom above the lowest.", "Beside the open 4f shell of trivalent Ce, Eu or Yb, the gap in r²SCAN+rVV10 usually opens at the 4f levels, and was 4 to 8 times too narrow in our tests on five oxides.", "r²SCAN+rVV10 can choose the wrong magnetic order, or give one to a crystal that really has none."], "caution": "Some of these results are doubtful; see the notes after them.", "values": {"electron_mass_mₑ": 0.98, "electron_masses_by_direction_mₑ": {"in the ab plane": 0.68, "along c": 11}, "electron_density_of_states_mass_mₑ": 2.9, "effective_density_of_conduction_states_at_300_K_per_cm3": 1.3e+20, "conduction_bottom_at": "near k = (0.27, 0.27, 0.03)", "distance_to_the_next_conduction_band_of_its_spin_eV": 0.0, "distance_to_the_conduction_bottom_of_the_other_spin_eV": 0.12, "hole_mass_mₑ": 5.3, "hole_masses_by_direction_mₑ": {"in the ab plane": 3.5, "along c": "over 50"}, "hole_density_of_states_mass_mₑ": 4.9, "effective_density_of_valence_states_at_300_K_per_cm3": 2.7e+20, "valence_top_at": "Z", "distance_to_the_next_valence_band_of_its_spin_eV": 0.0, "distance_to_the_valence_top_of_the_other_spin_eV": 0.51}, "structure": {"origin_choice": 2, "cell": {"a": 6.397, "c": 8.573}, "sites": [["Rb", "2a", 0.25, 0.25, 0], ["Ce", "2b", 0.25, 0.25, 0.5], ["Se", "8m", 0.1174, 0.8826, 0.2924]], "relaxed_in": "r²SCAN+rVV10", "starting_structure": "a calculated one from the Alexandria database"}, "ground_state": {"method": "r²SCAN+rVV10", "program": "dft", "energy_above_hull_meV_per_atom": 23, "magnetic_order": "ferromagnetic", "kind_of_order_is_decided_in_this_method": false}, "notes_on_the_results": {"notes": ["Holes, whose edge lies at Z: 3.51 mₑ in the ab plane and over 1300 along c, with a harmonic mean of 5.26. Their density-of-states mass, that of one band with both spins which would hold as many carriers as all their valleys do, is 4.89 mₑ. At the edge's own wavevector, the next band of its spin lies 0.04 eV lower. Among the states within 0.1 eV of the edge, that vertical distance falls to zero. The other spin's edge lies about 0.51 eV lower.", "HSE06 puts the valence top at Γ, so the holes' masses may differ from these.", "The gap of these bands, 0.53 eV, is well under HSE06's, 1.54, so their edges may be other states than the real ones, or have other shapes.", "The conduction band may be cerium's 4f, which r²SCAN misplaces.", "A check of the slopes at some points suggests that the interpolation makes the holes about 9% too heavy.", "The remaining notes are on the crystal's structure and ground state.", "The magnetic order is undecided, since the lowest states are too close to rank with confidence."]}, "run_times": {"this_property": ["r²SCAN+rVV10 single point with band energies, 7 runs (12 atoms, 96 k-points, spin-polarised): from 53 s (bands at 24 k-points) to 2.8 min (bands at 320 k-points) on 16 vCPUs (Intel Xeon), summing to 12 min.", "r²SCAN+rVV10 single point with band energies (12 atoms, 96 k-points, bands at 2 k-points, spin-polarised): 1.9 min on 4 vCPUs (Intel Xeon).", "BoltzTraP2, band interpolation and Boltzmann transport (12 atoms, 13 bands, 631 irreducible k-points): 13 s on 4 vCPUs (AMD EPYC).", "Together these used 3.3 vCPU-hours."]}}